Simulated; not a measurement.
{"conductor": "W (bcc)", "boundary": "Σ65 (11 3 0)[001] symmetric tilt boundary", "disorientation_deg": 30.5, "series": ["The resistance of grain boundaries in W (bcc): symmetric tilt about [001]", "The resistance of the Σ65 (11 3 0)[001] symmetric tilt boundary in cubic conductors"], "method": "Landauer transmission at zero bias between two semi-infinite perfect crystals, from plane-wave PAW DFT in our DFT code, in r²SCAN, PBEsol, LAK (the meta-GGA of Lebeda, Aschebrock and Kümmel) and PBEsol+SOC (with spin–orbit coupling), all on one structure. The junction's potential comes from a slab of 204 atoms, with about 15 Å or more of each crystal, k-points that span 38 Å or more, a Gaussian smearing of 0.1 eV and no search for lower electronic states. Each crystal's potential comes from a bulk run of its own. The plane waves fade out smoothly around 330 eV in r²SCAN, 330 eV in PBEsol, 570 eV in LAK and 330 eV in PBEsol+SOC. The conductance per area, G, is averaged over the electrons' energies at 300 K, with the atoms at rest, and is summed over 1,143 inequivalent k-points in r²SCAN, which the program refined. With G₁ and G₂ the perfect crystals' ballistic conductances, the specific resistance is 1/G − (1/G₁ + 1/G₂)/2, a formula that takes the arriving electrons' directions to be randomised. 1 fΩ m² is 10⁻¹⁵ Ω m². In r²SCAN, PBEsol, LAK and PBEsol+SOC we left out the program's second self-consistent run, at 300 K and on refined k-points.", "structure_found_by": "The clean boundary is flat, ordered and at 0 K. 8,928 trials on interatomic potentials, ranked by the learned potential PET-MAD, proposed its forms. r²SCAN relaxed the best in a periodic bicrystal, whose boundaries are about 14 Å apart, and this is the lowest that ended soundly, or the simplest that ties with it. It was then set between two perfect crystals at r²SCAN's lattice, which were held at the offset of that bicrystal's grains, and r²SCAN relaxed the 27 Å between them again, in a slab with about 7 Å or more of each.", "tests": "On 15 ordered grain boundaries in 11 conductors, 25 Å of each crystal in the slab changed the resistance by at most 0.5%. Relaxing a region about 10 Å thicker around each of those boundaries changed its resistance by at most 2%. As a second code, SIESTA with TBtrans repeated 200 of our smaller ordered boundaries in PBEsol, on the same structures and by the same formula. Of those, 95 had a guest, and 183 were drawn at random. It gave no result on 2 more. Our DFT code's whole resistance differed from SIESTA's by a median 1.3%, and by at most 20%.", "lab_check": "This method missed its lab check. As a share of what measured polycrystals show for each boundary crossed, which is itself uncertain by up to twofold, the median resistance of clean coincidence boundaries was about 90% in Al, 20% in Cu and 20% in Ni. Against less certain measurements it was about 50% in Au and 80% in Mo. Aluminium's coherent twin resisted 9 times as much as in its one measurement, in each of two programs. Earlier studies by this method missed too, as real boundaries in bulk metals resisted more than the calculated ones.", "results": {"r²SCAN": {"specific_resistance_fOhm_m2": 0.944, "conductance_per_fOhm_m2": 0.4791, "perfect_crystal's_ballistic_conductance_per_fOhm_m2": 0.874, "percent_of_channels_reflected": 45.2, "program's_estimate_of_the_k_sum's_error_in_the_conductance_percent": 0.9}, "PBEsol": {"specific_resistance_fOhm_m2": 0.874, "conductance_per_fOhm_m2": 0.5202, "perfect_crystal's_ballistic_conductance_per_fOhm_m2": 0.954, "percent_of_channels_reflected": 45.4, "program's_estimate_of_the_k_sum's_error_in_the_conductance_percent": 0.8}, "LAK": {"specific_resistance_fOhm_m2": 1.13, "conductance_per_fOhm_m2": 0.4128, "perfect_crystal's_ballistic_conductance_per_fOhm_m2": 0.772, "percent_of_channels_reflected": 46.5, "program's_estimate_of_the_k_sum's_error_in_the_conductance_percent": 0.8}, "PBEsol+SOC": {"specific_resistance_fOhm_m2": 1.08, "conductance_per_fOhm_m2": 0.4312, "perfect_crystal's_ballistic_conductance_per_fOhm_m2": 0.809, "percent_of_channels_reflected": 46.7, "program's_estimate_of_the_k_sum's_error_in_the_conductance_percent": 0.8}}, "range_across_methods_as_percent_of_their_mean": 25.2, "resistivity_that_one_such_boundary_across_a_line_every_10_nm_would_add_uOhm_cm": {"r²SCAN": 9.44, "PBEsol": 8.74, "LAK": 11.3, "PBEsol+SOC": 10.8}, "copper_calculated_likewise": {"boundary": "Σ5 (210)[001] symmetric tilt boundary", "specific_resistance_fOhm_m2": {"r²SCAN": 0.142, "PBEsol": 0.14, "LAK": 0.146}, "this_boundary's_over_that": {"r²SCAN": 6.6, "PBEsol": 6.2, "LAK": 7.7}}, "the_boundary": {"about": "In r²SCAN, for the clean boundary in the periodic bicrystal. A bond joins atoms within 3.83 Å. An atom is disturbed if its neighbours lie, as a root mean square, over a tenth of the shortest bond from their places in either grain.", "lattice_constants_A": [3.169, 3.169, 3.169], "energy_J_m2": 2.742, "excess_volume_A3_per_A2": 0.3, "repeat's_area_A2": 57.3, "the_boundary's_plane_is": "no mirror or glide plane", "disturbed_atoms_per_nm2": 31.4, "net_bonds_missing_per_nm2": 10.5, "shortest_distances_A": {"bicrystal": {"W–W": 2.53}, "bulk": {"W–W": 2.74}}}, "its_electrons": {"method": "r²SCAN", "percent_reflected_at_0.15_eV_below_the_Fermi_level_at_it_and_0.15_eV_above": [44, 45, 47], "least_and_most_Bader_charge_e": {"between_the_crystals": {"W": [-0.07, 0.1]}, "in_the_lower_crystal": {"W": 0.0}}}, "structure": {"repeat_in_the_plane_A": [[3.169, 0.0, 0.0], [-1.5845, 18.066, 0.0]], "lower_crystal": {"fills_the_heights_below_A": 0.985, "vectors_A": [[3.169, 0.0, 0.0], [1.5845, 18.066, 0.0], [1.5845, 5.0029, 0.2779]], "atoms_A": [["W", 0.993, 9.033, 7.239]]}, "atoms_between_A": [["W", 0.993, 7.358, 1.126], ["W", -0.592, 12.363, 1.393], ["W", 0.991, 17.374, 1.676], ["W", 0.993, 4.308, 1.963], ["W", -0.591, 9.297, 2.235], ["W", 0.992, 14.309, 2.503], ["W", 0.991, 1.261, 2.794], ["W", 2.578, 6.245, 3.082], ["W", 0.993, 11.24, 3.334], ["W", -0.594, 16.265, 3.609], ["W", 2.575, 3.203, 3.918], ["W", 0.994, 8.18, 4.189], ["W", -0.592, 13.189, 4.429], ["W", 2.573, 0.156, 4.732], ["W", 0.993, 5.141, 5.047], ["W", -0.59, 10.119, 5.287], ["W", 0.989, 15.149, 5.535], ["W", 0.989, 2.108, 5.87], ["W", -0.586, 7.069, 6.161], ["W", 0.997, 12.066, 6.369], ["W", -0.597, 17.118, 6.653], ["W", 2.58, 4.043, 7.012], ["W", 1.003, 9.0, 7.248], ["W", -0.59, 14.022, 7.44], ["W", 2.566, 1.014, 7.802], ["W", 0.998, 5.965, 8.147], ["W", -0.585, 10.94, 8.323], ["W", 0.984, 15.998, 8.548], ["W", 0.987, 2.947, 8.986], ["W", -0.579, 7.885, 9.241], ["W", 0.994, 12.892, 9.379], ["W", -0.617, 17.981, 9.705], ["W", 2.588, 4.858, 10.134], ["W", 1.011, 9.817, 10.279], ["W", -0.597, 14.849, 10.401], ["W", 2.537, 1.865, 10.931], ["W", 1.016, 6.794, 11.242], ["W", -0.573, 11.779, 11.326], ["W", 0.967, 16.858, 11.514], ["W", 1.022, 3.748, 12.189], ["W", -0.548, 8.722, 12.313], ["W", 0.984, 13.698, 12.365], ["W", 0.885, 0.772, 12.83], ["W", -0.504, 5.695, 13.201], ["W", -0.589, 15.625, 13.236], ["W", 1.097, 10.698, 13.237], ["W", 2.377, 2.608, 14.478], ["W", -0.792, 12.717, 14.478], ["W", 0.792, 17.507, 14.478], ["W", 0.792, 7.707, 14.478], ["W", 0.487, 10.698, 15.719], ["W", -0.996, 15.625, 15.719], ["W", 2.088, 5.695, 15.755], ["W", 0.7, 0.772, 16.126], ["W", 0.601, 13.698, 16.59], ["W", 2.132, 8.722, 16.642], ["W", 0.562, 3.748, 16.766], ["W", 0.618, 16.858, 17.442], ["W", -1.011, 11.779, 17.63], ["W", 0.569, 6.794, 17.714], ["W", 2.216, 1.865, 18.025], ["W", -0.987, 14.849, 18.555], ["W", 0.573, 9.817, 18.677], ["W", 2.166, 4.858, 18.822], ["W", -0.967, 17.981, 19.25], ["W", 0.591, 12.892, 19.577], ["W", 2.163, 7.885, 19.715], ["W", 0.597, 2.947, 19.97], ["W", 0.6, 15.998, 20.408], ["W", 2.17, 10.94, 20.633], ["W", 0.587, 5.965, 20.809], ["W", 2.187, 1.014, 21.154], ["W", -0.994, 14.022, 21.515], ["W", 0.581, 9.0, 21.708], ["W", 2.174, 4.043, 21.943], ["W", -0.987, 17.118, 22.303], ["W", 0.588, 12.066, 22.587], ["W", 2.17, 7.069, 22.795], ["W", 0.596, 2.108, 23.085], ["W", 0.595, 15.149, 23.421], ["W", 2.175, 10.119, 23.669], ["W", 0.591, 5.141, 23.909], ["W", 2.18, 0.156, 24.224], ["W", -0.993, 13.189, 24.526], ["W", 0.591, 8.18, 24.767], ["W", 2.178, 3.203, 25.038], ["W", -0.99, 16.265, 25.347], ["W", 0.592, 11.24, 25.621], ["W", 2.175, 6.245, 25.873], ["W", 0.593, 1.261, 26.161], ["W", 0.593, 14.309, 26.453], ["W", 2.176, 9.297, 26.721], ["W", 0.592, 4.308, 26.993], ["W", 0.593, 17.374, 27.28], ["W", -0.992, 12.363, 27.563], ["W", 0.591, 7.358, 27.83]], "upper_crystal": {"fills_the_heights_above_A": 27.97, "vectors_A": [[-3.169, 0.0, 0.0], [-1.5845, -18.066, 0.0], [-1.5845, -5.0029, 0.2779]], "atoms_A": [["W", 0.592, 9.033, 21.717]]}}, "run_times": ["r²SCAN relaxation between two leads, in our DFT code (146 atoms): 30 s on one H100.", "r²SCAN transmission in our DFT code (204 atoms): 738 s on one H100.", "PBEsol transmission in our DFT code (204 atoms): 812 s on one H100.", "LAK transmission in our DFT code (204 atoms): 1,132 s on one H100.", "PBEsol+SOC transmission in our DFT code (204 atoms): 5,040 s on one H100."]}